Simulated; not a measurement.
{"material": "amorphous SiO₂/largely crystalline HfO₂ with an oxide layer of 75% Ho and 25% Ti", "family": "dipole layers between amorphous silica and largely crystalline hafnia", "design": {"dopant": "Ti", "codopant": "Ho", "share": 75}, "added_cations_1e14_per_cm2": {"Ho": 5.44, "Ti": 1.81}, "method": "Learned potentials made this structure. NEP89 quenched the two films, and PET-MAD relaxed them, and then, with every mass set to 25 u, melted the middle of the stack at 5000 K, held it at 3200 K for 4.5 ps, cooled it to 1400 K in 9 ps and then to 100 K, and relaxed it. r²SCAN in our DFT code at 500 eV (PAW, Γ point, dipole correction) then relaxed it for up to 12 steps, towards 0.12 eV/Å. Atoms tagged 0 stayed where the potentials put them, and those tagged 2 moved as one body. The undoped stacks' and crystalline oxides' values were calculated beforehand in our DFT code, with the same PAW files. A threshold shift is the vacuum step of a blank, which is the same stack with a layer of HfO₂, less this stack's. The learned potential is poor for open 4f shells, so it melted Y in place of Ho, and only the DFT relaxation tells the two apart. There Ho is trivalent, with its 4f electrons held in the core, so their levels are left out of the gap.", "check_against_measurements": "This method missed its check: for six elements, differences between mean shifts were 0.32 V off, where 0.25 was allowed and predicting no change gives 0.44. That supports a large change's direction, and not its size. The other quantities are unchecked. No measured shift was compared for Ho. Measured with Ti alone, in other stacks: about +0.25 V for 1 nm of its oxide (Maeng et al., Applied Physics Letters 96, 082905, 2010).", "limits": "There is no silicon channel, gate metal or fixed charge, and the layer was put at the interface by hand. The potentials have no explicit long-range electrostatics. PET-MAD's energies favour large dipoles more than r²SCAN's do, so it probably exaggerates differences between layers. The slab's free faces can set its gap. The melt's height is fixed by an assumed volume for each oxide, which the added thickness mostly repeats.", "note": "This is one small glass. Its step scatters from glass to glass by 0.6 to 1.2 V, depending on the layer, so only the mean of many is a prediction. A state's shares are as our DFT code divides it among the atoms, and another division would give other shares.", "caution": "Some of these results are doubtful; see the notes after them.", "zero_of_the_shifts": "The blank only adds HfO₂ to HfO₂, which should shift nothing, yet its vacuum step lies 0.26 ± 0.05 V from that of the stack with no layer, for an unknown cause. So the zero of these shifts is unsure by about that much, and those from the blank were mostly more negative than the measured ones. This layer's mean shift is negative from the blank and positive from the stack with no layer, so the calculation doesn't show which way it moves a threshold.", "threshold_shift_of_all_cells_V": {"mean": -0.199, "standard_error": 0.074, "cells": 127, "mean_from_the_stack_with_no_layer": 0.061}, "r2SCAN": {"vacuum_step_hafnia_less_silica_eV": -0.294, "slab_gap_eV": 2.457, "highest_filled_state_shares": {"Si": 0.0, "O": 0.95, "Hf": 0.05, "Ho": 0.0, "Ti": 0.0}, "lowest_empty_state_shares": {"Si": 0.02, "O": 0.19, "Hf": 0.0, "Ho": 0.01, "Ti": 0.78}, "threshold_shift_V": -0.557, "largest_force_left_eV_per_angstrom": 0.904, "dopants": {"Ho": {"effective_coordination_number": 4.59, "oxygen_bond_angstrom": 2.229, "share_of_its_oxygens_on_Si": 0.48, "share_of_its_oxygens_on_Hf": 0.52}, "Ti": {"effective_coordination_number": 4.15, "oxygen_bond_angstrom": 1.871, "share_of_its_oxygens_on_Si": 0.78, "share_of_its_oxygens_on_Hf": 0.11}}, "Si_O_Si_bridges": 38, "oxygens_on_one_Si": 20, "O_O_bonds": 0}, "structure_from_the_learned_potentials": {"cell_angstrom": [10.5, 10.5, 29.0], "elements": "Si O Si O O O O O O Si O O O O Si Si O Si O Si O O O O Si O Si Si O O Si O O Si Si Si O O O Si O Si O O O Si Si Si Si O O O O O O O O O O O Si Si O O Si O O Si O O O O O O O Hf Hf O O Hf O O O Hf O O Hf O Hf O O Hf O Hf O O Hf Hf O O Hf O O Hf O O O O Hf Hf Hf O O O O O Hf O Hf O O O O O O O O Hf Hf O O O Hf Hf Hf O O O O O O Hf Hf O O O O Ho Ho O O Ti O O Ho Ho O Ti O O O O Ho Ho O", "tags": "000101000011010100011110011110011111011001010010000110010001110111100011112121111121212121212111112212112121222211122122222112111221221212221222111111111111111111111", "positions_angstrom": [[9.522, 5.212, 6.307], [1.116, 10.161, 7.517], [8.882, 2.516, 6.3], [0.722, 9.296, 13.823], [2.77, 6.05, 5.474], [9.568, 7.48, 14.795], [8.828, 3.955, 5.523], [6.67, 3.954, 8.873], [2.35, 8.626, 5.592], [1.227, 9.735, 5.928], [8.62, 5.036, 16.481], [8.208, 2.29, 13.081], [7.623, 1.512, 6.033], [4.177, 8.452, 9.864], [9.323, 7.994, 6.246], [3.225, 4.52, 9.078], [2.025, 3.406, 5.212], [4.542, 7.228, 8.757], [2.175, 1.933, 7.263], [1.89, 10.175, 13.078], [6.074, 2.056, 10.735], [0.157, 1.079, 9.159], [3.339, 10.294, 13.826], [5.944, 7.46, 7.939], [6.15, 8.318, 6.559], [2.787, 0.301, 9.422], [5.798, 5.604, 12.894], [0.042, 7.972, 9.229], [1.444, 1.24, 13.09], [8.635, 5.38, 7.674], [1.447, 2.0, 5.805], [1.701, 6.329, 13.217], [9.316, 4.234, 9.881], [2.816, 5.292, 13.864], [6.88, 2.765, 13.998], [0.215, 4.976, 10.333], [1.71, 0.561, 5.084], [4.155, 3.217, 9.411], [2.306, 9.497, 11.646], [3.375, 7.465, 6.043], [9.518, 6.581, 5.464], [10.153, 9.003, 15.068], [7.717, 8.217, 6.139], [4.182, 5.806, 9.437], [3.365, 7.484, 7.668], [2.111, 4.739, 6.188], [9.942, 4.318, 15.848], [8.258, 4.146, 8.65], [6.875, 0.624, 7.199], [3.033, 4.495, 7.484], [9.944, 7.774, 7.753], [9.338, 7.174, 12.169], [9.827, 2.718, 15.533], [5.924, 9.937, 6.651], [8.842, 2.826, 7.898], [9.55, 9.148, 9.833], [4.935, 7.755, 5.587], [0.576, 4.932, 6.686], [10.242, 9.147, 5.558], [1.569, 8.422, 9.428], [9.23, 0.199, 9.299], [5.696, 2.69, 9.297], [5.98, 1.523, 8.191], [6.5, 4.299, 13.616], [2.748, 9.282, 10.103], [10.49, 6.518, 9.908], [4.196, 5.347, 12.971], [1.67, 0.915, 8.415], [10.326, 1.927, 5.928], [8.086, 10.448, 8.044], [1.721, 4.499, 9.765], [0.168, 4.696, 11.92], [6.373, 6.981, 13.694], [7.347, 3.554, 18.423], [1.528, 4.668, 23.911], [1.298, 5.142, 18.492], [8.534, 6.113, 22.381], [7.356, 6.869, 17.999], [6.719, 0.755, 17.943], [8.549, 5.257, 18.582], [3.169, 6.137, 15.21], [3.077, 6.302, 18.1], [6.777, 2.277, 21.905], [10.469, 2.1, 19.697], [1.522, 2.224, 23.848], [5.093, 1.0, 20.319], [3.277, 3.52, 23.487], [10.402, 0.896, 18.068], [6.778, 3.527, 23.491], [1.765, 8.864, 19.2], [5.032, 9.918, 23.908], [3.294, 7.512, 19.775], [10.275, 7.52, 21.89], [3.366, 2.036, 19.708], [8.576, 1.429, 20.175], [10.222, 6.443, 18.352], [5.662, 3.676, 16.936], [6.768, 7.699, 19.75], [6.782, 10.247, 22.094], [8.534, 9.925, 23.905], [4.987, 10.126, 17.467], [3.282, 4.991, 22.096], [5.888, 1.587, 13.428], [6.715, 1.98, 19.592], [10.278, 10.246, 22.084], [1.874, 1.066, 16.039], [3.276, 2.27, 21.9], [1.648, 6.292, 20.251], [5.032, 0.862, 22.385], [10.281, 8.774, 23.474], [1.529, 0.858, 22.373], [10.27, 2.274, 21.894], [3.266, 8.94, 16.8], [4.109, 3.195, 15.907], [8.316, 6.246, 20.303], [8.53, 2.232, 23.857], [5.032, 6.109, 22.384], [9.876, 4.851, 14.289], [3.283, 8.772, 23.478], [6.792, 7.525, 21.899], [3.285, 7.518, 21.895], [3.283, 10.243, 22.087], [5.026, 4.67, 23.916], [0.808, 4.662, 16.6], [4.902, 3.048, 18.738], [1.531, 7.477, 23.843], [5.009, 8.573, 18.871], [4.113, 7.087, 16.562], [1.68, 10.148, 17.524], [8.541, 7.481, 23.856], [6.78, 4.998, 22.102], [2.248, 3.743, 13.968], [8.529, 0.866, 22.379], [1.53, 6.104, 22.377], [3.154, 1.799, 14.882], [5.024, 2.227, 23.861], [10.03, 3.951, 19.079], [5.036, 7.478, 23.854], [8.531, 4.675, 23.912], [10.28, 4.992, 22.091], [5.013, 6.474, 20.312], [6.786, 8.775, 23.484], [10.277, 3.521, 23.483], [1.532, 9.918, 23.898], [0.398, 9.028, 16.495], [7.012, 2.664, 15.619], [5.623, 5.62, 16.478], [10.192, 8.096, 19.746], [7.431, 6.889, 15.805], [6.337, 5.945, 11.415], [1.58, 1.03, 20.292], [7.167, 1.117, 11.836], [1.954, 3.363, 19.202], [8.232, 8.968, 19.727], [7.409, 7.755, 11.72], [8.69, 1.142, 16.623], [4.792, 0.654, 15.75], [10.392, 6.347, 13.302], [3.418, 0.627, 18.265], [8.479, 0.857, 10.576], [6.75, 9.85, 12.265], [5.737, 8.519, 16.027], [5.422, 9.872, 14.172], [0.06, 2.926, 13.292], [8.879, 10.032, 15.192]]}, "structure_after_r2SCAN": {"cell_angstrom": [10.5, 10.5, 29.0], "elements": "Si O Si O O O O O O Si O O O O Si Si O Si O Si O O O O Si O Si Si O O Si O O Si Si Si O O O Si O Si O O O Si Si Si Si O O O O O O O O O O O Si Si O O Si O O Si O O O O O O O Hf Hf O O Hf O O O Hf O O Hf O Hf O O Hf O Hf O O Hf Hf O O Hf O O Hf O O O O Hf Hf Hf O O O O O Hf O Hf O O O O O O O O Hf Hf O O O Hf Hf Hf O O O O O O Hf Hf O O O O Ho Ho O O Ti O O Ho Ho O Ti O O O O Ho Ho O", "tags": "000101000011010100011110011110011111011001010010000110010001110111100011112121111121212121212111112212112121222211122122222112111221221212221222111111111111111111111", "positions_angstrom": [[9.522, 5.212, 6.307], [1.116, 10.161, 7.517], [8.882, 2.516, 6.3], [1.67, 9.665, 14.029], [2.77, 6.05, 5.474], [10.574, 7.768, 14.882], [8.828, 3.955, 5.523], [6.67, 3.954, 8.873], [2.35, 8.626, 5.592], [1.227, 9.735, 5.928], [9.612, 5.411, 16.416], [8.726, 2.601, 13.003], [7.623, 1.512, 6.033], [4.232, 8.481, 9.801], [9.323, 7.994, 6.246], [3.242, 4.521, 9.071], [2.025, 3.406, 5.212], [4.542, 7.228, 8.757], [2.175, 1.933, 7.263], [2.439, 10.646, 12.95], [6.123, 2.109, 10.738], [0.167, 1.103, 9.137], [3.929, 11.081, 13.493], [5.944, 7.46, 7.939], [6.15, 8.318, 6.559], [2.83, 0.33, 9.365], [6.717, 6.194, 12.827], [0.086, 8.016, 9.218], [1.482, 1.392, 12.542], [8.635, 5.38, 7.674], [1.447, 2.0, 5.805], [2.519, 6.476, 13.001], [9.346, 4.249, 9.879], [3.786, 5.658, 13.704], [7.549, 3.33, 13.968], [0.25, 5.028, 10.292], [1.71, 0.561, 5.084], [4.164, 3.213, 9.392], [2.746, 9.619, 11.686], [3.375, 7.465, 6.043], [9.518, 6.581, 5.464], [11.122, 9.3, 15.216], [7.717, 8.217, 6.139], [4.202, 5.806, 9.445], [3.365, 7.484, 7.668], [2.111, 4.739, 6.188], [10.912, 4.632, 15.803], [8.258, 4.146, 8.65], [6.875, 0.624, 7.199], [3.033, 4.495, 7.484], [9.944, 7.774, 7.753], [10.16, 7.671, 12.276], [10.663, 3.035, 15.472], [5.924, 9.937, 6.651], [8.842, 2.826, 7.898], [9.556, 9.195, 9.824], [4.935, 7.755, 5.587], [0.576, 4.932, 6.686], [10.242, 9.147, 5.558], [1.58, 8.509, 9.549], [9.226, 0.272, 9.284], [5.703, 2.69, 9.301], [5.98, 1.523, 8.191], [7.475, 4.932, 13.587], [2.863, 9.344, 10.113], [10.477, 6.555, 9.847], [5.13, 5.88, 12.771], [1.67, 0.915, 8.415], [10.326, 1.927, 5.928], [8.086, 10.448, 8.044], [1.725, 4.521, 9.682], [0.417, 4.871, 11.872], [7.169, 7.56, 13.691], [8.491, 3.95, 18.364], [2.654, 5.111, 23.816], [2.381, 5.524, 18.41], [9.659, 6.556, 22.286], [8.412, 7.261, 17.917], [7.745, 1.193, 17.858], [9.68, 5.695, 18.508], [4.133, 6.608, 15.006], [4.127, 6.693, 18.008], [7.902, 2.72, 21.81], [11.58, 2.525, 19.616], [2.647, 2.668, 23.753], [6.194, 1.384, 20.233], [4.403, 3.963, 23.392], [11.479, 1.355, 17.96], [7.904, 3.97, 23.396], [2.921, 9.29, 19.083], [6.157, 10.362, 23.813], [4.395, 7.929, 19.697], [11.401, 7.963, 21.795], [4.479, 2.435, 19.62], [9.687, 1.848, 20.085], [11.33, 6.856, 18.238], [6.804, 4.18, 17.016], [7.896, 8.142, 19.656], [7.907, 10.69, 21.999], [9.66, 10.368, 23.81], [6.089, 10.523, 17.349], [4.407, 5.434, 22.001], [6.262, 2.466, 13.391], [7.802, 2.413, 19.573], [11.403, 10.689, 21.989], [2.989, 1.508, 15.927], [4.402, 2.713, 21.805], [2.734, 6.726, 20.152], [6.157, 1.305, 22.29], [11.407, 9.217, 23.379], [2.655, 1.302, 22.278], [11.396, 2.717, 21.799], [4.288, 9.368, 16.523], [5.176, 3.589, 16.179], [9.437, 6.706, 20.206], [9.655, 2.675, 23.762], [6.157, 6.553, 22.289], [10.901, 5.146, 14.261], [4.408, 9.216, 23.383], [7.917, 7.968, 21.804], [4.41, 7.962, 21.8], [4.409, 10.686, 21.992], [6.151, 5.114, 23.821], [1.782, 4.924, 16.569], [6.071, 3.531, 18.837], [2.656, 7.92, 23.748], [6.072, 8.994, 18.751], [5.086, 7.451, 16.457], [2.749, 10.626, 17.385], [9.666, 7.924, 23.761], [7.906, 5.441, 22.007], [3.481, 4.068, 13.91], [9.655, 1.309, 22.284], [2.656, 6.548, 22.282], [4.336, 2.397, 14.878], [6.15, 2.671, 23.766], [11.141, 4.41, 19.107], [6.162, 7.921, 23.759], [9.656, 5.118, 23.817], [11.406, 5.435, 21.996], [6.132, 6.913, 20.21], [7.912, 9.218, 23.389], [11.402, 3.964, 23.388], [2.658, 10.362, 23.803], [1.387, 9.357, 16.634], [7.896, 3.145, 15.547], [6.639, 6.064, 16.395], [11.356, 8.491, 19.631], [8.394, 7.333, 15.776], [7.294, 6.59, 11.372], [2.689, 1.45, 20.189], [7.35, 1.49, 11.944], [3.067, 3.749, 19.074], [9.387, 9.373, 19.546], [8.276, 8.4, 11.772], [9.665, 1.459, 16.675], [5.831, 0.92, 15.547], [11.24, 6.689, 13.287], [4.538, 1.053, 18.135], [8.506, 0.926, 10.561], [7.114, 10.28, 12.555], [6.713, 8.861, 16.023], [5.691, 9.83, 14.182], [0.374, 3.082, 13.178], [9.836, 10.301, 15.346]]}, "notes_on_the_results": {"known_limit": "Where our DFT code holds a lanthanide's 4f shell in the core, it uses pslibrary's PAW files with an added f projector. That projector was set by agreement with VASP, so a repeat in VASP isn't wholly independent. "}, "run_times": ["melt and quench of 2 cells with the learned potential PET-MAD, 64 runs (165 atoms): 2,099 to 6,058 s each on 4 vCPUs (AMD EPYC, Intel Xeon).", "r²SCAN relaxation in our DFT code, 128 runs (165 atoms): 140 to 911 s each on 16 vCPUs (AMD EPYC, Intel Xeon).", "HSE06 single point in our DFT code, 4 runs (165 atoms): 481 to 736 s each on 16 vCPUs (AMD EPYC)."]}